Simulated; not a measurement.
{"formula": "C20H20F6PS12", "space_group": "P1", "property": "orbital make-up of the electronic states", "method": {"name": "r²SCAN+rVV10, with Löwdin's projections of the states", "program": "our DFT code", "known_error": "In our tests on 61 crystals, our DFT code and VASP agreed within 0.05 eV on a centre and 1 point on a share nine times in ten, but another choice of orbitals often changes a share by 10 to 60% of itself, and typically moves a centre by 0.1 eV, or by 0.3 for an early metal's d and 0.7 for a metal's p."}, "notes": ["Our DFT code projects the states on free atoms' orbitals, made orthogonal by Löwdin's method, and our own script averages over energy, so counts and shares are approximate.", "A shell's centre is the mean energy of the middle 80% of its filled states, over all its element's atoms, and its marks are the means around their 10% and 90% points. Its count includes its share of the bonds, so a formally empty shell has one too.", "Energies are from the Fermi level, and states are counted down to −12 eV. A shell may have gaps between its marks, so its centre is a mean and needn't be a level. Weight in a distant band can pull a mark far out, and the centre too.", "Densities of states are of both spins, and are converged to about 5%, except beside narrow peaks and in dips. Those at the Fermi level are averaged over about 0.1 eV, so beside a steep edge they take in its tail.", "The rest of the states lies in shells that aren't named, such as most elements' outer s, or in no orbital, as between the atoms."], "caution": "Some of these results are doubtful; see the notes after them.", "structure": {"cell": {"a": 6.586, "b": 8.54, "c": 13.896, "alpha": 104.3, "beta": 92.86, "gamma": 109.76}, "sites": [["C", "1a", 0, 0, 0], ["C", "1a", 0.0039, 0.9, 0.077], ["C", "1a", 0.1096, 0.0278, 0.8119], ["C", "1a", 0.1411, 0.1181, 0.647], ["C", "1a", 0.1979, 0.4885, 0.0264], ["C", "1a", 0.2046, 0.152, 0.5597], ["C", "1a", 0.229, 0.9414, 0.132], ["C", "1a", 0.2201, 0.2142, 0.3882], ["C", "1a", 0.3621, 0.5049, 0.8648], ["C", "1a", 0.3797, 0.4535, 0.0386], ["C", "1a", 0.3991, 0.1781, 0.406], ["C", "1a", 0.4133, 0.5378, 0.7758], ["C", "1a", 0.4303, 0.6395, 0.6152], ["C", "1a", 0.4636, 0.73, 0.3409], ["C", "1a", 0.5693, 0.7514, 0.4465], ["C", "1a", 0.6219, 0.6169, 0.6328], ["C", "1a", 0.6306, 0.801, 0.2756], ["C", "1a", 0.6982, 0.6339, 0.4445], ["C", "1a", 0.7673, 0.9435, 0.9496], ["C", "1a", 0.929, 0.0658, 0.7943], ["H", "1a", 0.0643, 0.1391, 0.0366], ["H", "1a", 0.0889, 0.4953, 0.0815], ["H", "1a", 0.1737, 0.2455, 0.3216], ["H", "1a", 0.2164, 0.8775, 0.1917], ["H", "1a", 0.3109, 0.0805, 0.1655], ["H", "1a", 0.3337, 0.8969, 0.0821], ["H", "1a", 0.3476, 0.7974, 0.3478], ["H", "1a", 0.3672, 0.5927, 0.306], ["H", "1a", 0.4388, 0.4268, 0.1046], ["H", "1a", 0.5179, 0.175, 0.3551], ["H", "1a", 0.5479, 0.7949, 0.204], ["H", "1a", 0.5954, 0.4986, 0.4113], ["H", "1a", 0.6655, 0.9659, 0.0074], ["H", "1a", 0.6746, 0.8865, 0.4813], ["H", "1a", 0.7051, 0.8064, 0.9085], ["H", "1a", 0.7316, 0.9365, 0.3114], ["H", "1a", 0.7371, 0.7269, 0.2594], ["H", "1a", 0.8296, 0.6666, 0.3997], ["H", "1a", 0.8996, 0.9339, 0.131], ["H", "1a", 0.9259, 0.7608, 0.0399], ["P", "1a", 0.8233, 0.34, 0.2155], ["S", "1a", 0.0548, 0.2176, 0.4811], ["S", "1a", 0.1295, 0.5216, 0.9135], ["S", "1a", 0.1835, 0.9566, 0.9103], ["S", "1a", 0.2442, 0.5896, 0.6987], ["S", "1a", 0.2927, 0.0538, 0.7246], ["S", "1a", 0.3401, 0.7037, 0.5175], ["S", "1a", 0.4462, 0.1381, 0.5193], ["S", "1a", 0.5273, 0.4445, 0.9391], ["S", "1a", 0.6531, 0.5308, 0.7316], ["S", "1a", 0.7242, 0.0676, 0.8679], ["S", "1a", 0.8385, 0.6565, 0.5652], ["S", "1a", 0.9032, 0.1364, 0.6883], ["F", "1a", 0.0537, 0.3163, 0.1959], ["F", "1a", 0.5939, 0.3647, 0.2351], ["F", "1a", 0.7137, 0.1364, 0.207], ["F", "1a", 0.7537, 0.299, 0.0961], ["F", "1a", 0.8919, 0.3804, 0.335], ["F", "1a", 0.9357, 0.5441, 0.224]], "relaxed_in": "r²SCAN+rVV10", "starting_structure": "a measured one from the Crystallography Open Database"}, "values": {"filled_shells": {"C 2p": {"electrons_per_atom": 2.7, "centre_eV": -6.35, "lower_mark_eV": -9.7, "upper_mark_eV": -3.3}, "H 1s": {"electrons_per_atom": 0.6, "centre_eV": -6.68, "lower_mark_eV": -10.7, "upper_mark_eV": -4.2}, "P 3p": {"electrons_per_atom": 0.8, "centre_eV": -9.94, "lower_mark_eV": -10.0, "upper_mark_eV": -9.7}, "S 3p": {"electrons_per_atom": 3.7, "centre_eV": -5.02, "lower_mark_eV": -8.8, "upper_mark_eV": -1.8}, "F 2p": {"electrons_per_atom": 5.4, "centre_eV": -6.7, "lower_mark_eV": -9.6, "upper_mark_eV": -4.9}}, "states_at_the_fermi_level_per_eV_per_atom": 0.1, "mean_states_per_eV_per_atom_in_ranges_from_the_fermi_level": {"−1.5 to 0 eV": 0.079, "−0.3 to 0 eV": 0.063, "0 to 0.3 eV": 0.056, "0 to 1.5 eV": 0.011}, "shares_at_the_fermi_level_percent": {"S 3p": 62, "C 2p": 35, "the rest": 3}, "states_at_the_fermi_level_per_eV_per_atom_of_its_element": {"C 2p": 0.1, "H 1s": 0.001, "P 3p": 0.0, "S 3p": 0.31, "F 2p": 0.0}}, "ground_state": {"method": "r²SCAN+rVV10", "program": "our DFT code", "energy_above_hull_meV_per_atom": 146, "magnetic_order": "none"}, "notes_on_the_results": {"notes": ["What a shell has below the lowest energy that is counted, as in the 2s bands of N, O and F, is left out, so its count can be short. That limit may run through a band here, so the marks and centres of H 1s and P 3p may depend on it.", "Within 1.5 eV of the Fermi level the density of states, per eV and atom and averaged over about 0.1 eV, is highest (0.19) at −1.40 eV. It stays above half of that from −1.53 to −1.18 eV, which reaches beyond those 1.5 eV. Unaveraged, it is under 0.002, as in a gap or a very light band, from about +0.12 to +1.57 eV.", "The remaining notes are on the crystal's structure and ground state.", "The ground state's Fermi level lies about 0.7 eV above a gap of about 0.4 eV, with 3 electrons between them for every 59 atoms, and about 0.1 eV below a gap of about 1.5 eV, with 1 hole between them for every 59 atoms."]}, "run_times": {"this_property": ["Our DFT code, r²SCAN+rVV10 single point with density of states (59 atoms, 90 k-points, 495-point k-mesh for the density of states): 9.4 min on 16 vCPUs (AMD EPYC)."]}}